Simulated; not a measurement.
{"material": "Bi(0001) on Nb-ended Nb₂AlC(0001) (211 MAX structure)", "family": "metal films on conducting carbides and nitrides", "design": {"metal": "Bi(0001)", "substrate": "Nb2AlC(0001):Nb"}, "interface": "Bi(0001) on Nb-ended Nb₂AlC(0001) (211 MAX structure)", "metal_structure": "α-arsenic", "model": "A clean film on a clean face, at 0 K. It is strained to a common cell with at least six of its atoms to a layer, and never to a smaller one or a multiple of that, even where the two lattices match, so it usually meets the face at many different sites. The work of adhesion is the work to part them, or twice the metal's surface energy if that is less. The contact angle follows from it by the Young–Dupré equation.", "method": "r²SCAN+rVV10 with PAW at 450 eV, in the DFT code. The learned potential PET-MAD searched for the face's reconstruction and the film's placing, and DFT relaxed the lowest that it found, with the ceramic's lower half held and the film's outer layers rigid. There is no dipole correction. Each material's crystal and surface energy, and an insulator's band edges, were calculated once beforehand, and aren't among this design's timed runs.", "check_against_measurements": {"summary": "The work of adhesion was compared with published wetting, mostly read at second hand (Samsonov 1980, Xiao 1996, Nicholas 1998, Frage 2002, and others). Nearly all is of liquid drops, whose works were divided by 0.78, the median ratio of the liquids' measured tensions to the calculated surface energies. Only six pairs on these crystals were scored, too few for a verdict. Changes between Ag, Cu, Co and Ni on TiN were 0.89 J/m² off, against 1.68 for predicting none. The one change of substrate was 2.7 J/m² off, against a single doubtful angle for Co on ZrN, so the least change is supported only for a change of metal. On TiN and TiC, Ag, Cu, Co and Sn came out 0.5 to 1.2 J/m² too high. Pairs that reacted in the laboratory or were disputed were left out, though some are allowed here, such as Co on TiC. The angle was not scored, and the height is unchecked. Those six are all on the rock salt structure. Two that were found later, Cu on Mo₂C and Ag on Ti₂SnC, were missed by 0.1 and 0.2 J/m². The second was calculated to wet fully, so its value is just twice silver's surface energy. The other structures are unchecked, as are films of Sb, Bi and compounds.", "properties": {"work of adhesion": {"bar": "missed, with an error in a change of 1.30 J/m² where at most 0.45 was allowed, on 4 independent changes where 8 were needed", "least_change_taken_as_resolved": "1.5 J/m²"}}}, "warnings": ["This face's ending names its highest atoms, or an ionic crystal's highest cation, which needn't make up its whole outer plane.", "There is no spin–orbit coupling, which weakens the bonds of metallic bismuth, and lowers the conduction edge of a compound of lead or bismuth."], "work_of_adhesion_J_per_m2": 0.62, "work_to_part_J_per_m2": 1.86, "work_to_part_before_sides_relax_J_per_m2": 1.98, "work_to_part_by_PET_MAD_J_per_m2": 1.54, "given_back_as_sides_relax_J_per_m2": {"film": 0.09, "ceramic": 0.03}, "contact_angle_degrees": 0, "metal_surface_energy_J_per_m2": 0.31, "ceramic_surface_energy_mean_of_both_faces_J_per_m2": 2.66, "first_layer_above_highest_ceramic_atom_angstrom": 2.47, "first_layer_to_nearest_ceramic_atom": {"Bi–Nb": {"least_angstrom": 2.79, "mean_angstrom": 2.84, "film_atoms": 7, "film_atoms_near_the_least": 7, "near_means_within_angstrom": 0.35}, "Bi–C": {"least_angstrom": 3.8, "mean_angstrom": 3.92, "film_atoms": 7, "film_atoms_near_the_least": 7, "near_means_within_angstrom": 0.35}, "Bi–Al": {"least_angstrom": 7.3, "mean_angstrom": 7.34, "film_atoms": 7, "film_atoms_near_the_least": 7, "near_means_within_angstrom": 0.35}}, "in_the_top_angstrom_of_a_cell_of_the_bare_face": "1 Nb", "area_angstrom2": 124.8, "film_principal_strains": [0.0616, -0.0515], "angle_as_laid_between_film_shortest_in_plane_bond_and_face_shortest_repeat_degrees": 9.8, "k_mesh": [3, 2, 1], "crystals": ["Nb₂AlC is indexed in P63/mmc, with a = 3.099 Å, c = 13.924 Å, as DFT relaxed it. It started from the Materials Project's entry mp-996162, which PET-MAD relaxed first.", "Bi is indexed in R-3m, with a = 4.521 Å, c = 12.034 Å, as DFT relaxed it. It started from the Crystallography Open Database's entry 9009658, which PET-MAD relaxed first."], "structure_relaxed_by_PET_MAD": {"cell_angstrom": [[6.198, 5.368, 0.0], [-7.747, 13.419, 0.0], [0.0, 0.0, 34.891]], "elements": ["Nb", "Nb", "Nb", "Nb", "Nb", "Nb", "Nb", "Nb", "Nb", "Nb", "Nb", "Nb", "Nb", "Nb", "Nb", "C", "C", "C", "C", "C", "C", "C", "C", "C", "C", "C", "C", "C", "C", "C", "Nb", "Nb", "Nb", "Nb", "Nb", "Nb", "Nb", "Nb", "Nb", "Nb", "Nb", "Nb", "Nb", "Nb", "Nb", "Al", "Al", "Al", "Al", "Al", "Al", "Al", "Al", "Al", "Al", "Al", "Al", "Al", "Al", "Al", "Nb", "Nb", "Nb", "Nb", "Nb", "Nb", "Nb", "Nb", "Nb", "Nb", "Nb", "Nb", "Nb", "Nb", "Nb", "C", "C", "C", "C", "C", "C", "C", "C", "C", "C", "C", "C", "C", "C", "C", "Nb", "Nb", "Nb", "Nb", "Nb", "Nb", "Nb", "Nb", "Nb", "Nb", "Nb", "Nb", "Nb", "Nb", "Nb", "Al", "Al", "Al", "Al", "Al", "Al", "Al", "Al", "Al", "Al", "Al", "Al", "Al", "Al", "Al", "Bi", "Bi", "Bi", "Bi", "Bi", "Bi", "Bi", "Bi", "Bi", "Bi", "Bi", "Bi", "Bi", "Bi", "Bi", "Bi", "Bi", "Bi", "Bi", "Bi", "Bi", "Bi", "Bi", "Bi", "Bi", "Bi", "Bi", "Bi", "Bi", "Bi", "Bi", "Bi", "Bi", "Bi", "Bi", "Bi", "Bi", "Bi", "Bi", "Bi", "Bi", "Bi"], "positions_angstrom": [[0.004, 14.298, 17.215], [-4.656, 11.633, 17.27], [-3.075, 14.313, 17.142], [1.536, 11.624, 17.135], [-3.091, 8.945, 17.142], [-1.554, 11.616, 17.2], [3.1, 8.963, 17.222], [-1.547, 6.243, 17.145], [-0.021, 8.944, 17.234], [4.664, 6.264, 17.174], [-0.007, 3.569, 17.204], [1.567, 6.252, 17.262], [-1.56, 16.99, 17.173], [-6.204, 14.315, 17.204], [3.089, 3.567, 17.12], [-6.175, 10.731, 16.015], [-4.669, 13.41, 15.991], [-3.098, 16.095, 15.929], [-4.658, 8.067, 15.954], [-3.108, 10.743, 15.984], [-1.542, 13.402, 15.971], [-3.113, 5.357, 15.944], [-1.528, 8.039, 15.957], [-0.006, 10.722, 15.969], [-1.564, 2.684, 15.982], [0.018, 5.364, 15.991], [1.546, 8.048, 16.038], [-7.718, 13.411, 15.969], [1.528, 2.687, 15.955], [3.1, 5.382, 15.972], [-4.649, 9.852, 14.711], [-3.11, 12.515, 14.722], [-1.531, 15.204, 14.71], [-3.097, 7.155, 14.698], [-1.542, 9.837, 14.71], [-0.008, 12.525, 14.708], [-1.547, 4.463, 14.712], [0.02, 7.153, 14.72], [1.544, 9.822, 14.709], [-0.004, 1.791, 14.71], [1.545, 4.488, 14.712], [3.086, 7.16, 14.722], [-6.187, 12.51, 14.709], [-4.656, 15.199, 14.697], [4.659, 4.479, 14.704], [0.004, 14.314, 12.449], [-4.648, 11.631, 12.448], [-3.098, 14.308, 12.454], [1.545, 11.624, 12.451], [-3.102, 8.95, 12.449], [-1.557, 11.63, 12.452], [3.097, 8.942, 12.452], [-1.542, 6.261, 12.453], [-0.002, 8.939, 12.451], [4.64, 6.269, 12.451], [-0.001, 3.579, 12.451], [1.549, 6.266, 12.45], [-1.545, 16.996, 12.45], [-6.206, 14.307, 12.451], [3.096, 3.582, 12.451], [-4.648, 9.84, 10.206], [-3.099, 12.524, 10.206], [-1.55, 15.208, 10.206], [-3.099, 7.157, 10.206], [-1.55, 9.84, 10.206], [0.0, 12.524, 10.206], [-1.55, 4.473, 10.206], [0.0, 7.157, 10.206], [1.55, 9.84, 10.206], [0.0, 1.789, 10.206], [1.55, 4.473, 10.206], [3.099, 7.157, 10.206], [-6.198, 12.524, 10.206], [-4.648, 15.208, 10.206], [4.648, 4.473, 10.206], [-6.197, 10.736, 8.96], [-4.647, 13.419, 8.96], [-3.098, 16.103, 8.96], [-4.647, 8.052, 8.96], [-3.098, 10.736, 8.96], [-1.548, 13.419, 8.96], [-3.098, 5.368, 8.96], [-1.548, 8.052, 8.96], [0.001, 10.736, 8.96], [-1.548, 2.684, 8.96], [0.001, 5.368, 8.96], [1.551, 8.052, 8.96], [-7.746, 13.419, 8.96], [1.551, 2.684, 8.96], [3.1, 5.368, 8.96], [0.003, 14.315, 7.708], [-4.646, 11.631, 7.708], [-3.096, 14.315, 7.708], [1.552, 11.631, 7.708], [-3.096, 8.947, 7.708], [-1.547, 11.631, 7.708], [3.102, 8.947, 7.708], [-1.547, 6.263, 7.708], [0.003, 8.947, 7.708], [4.651, 6.263, 7.708], [0.003, 3.58, 7.708], [1.552, 6.263, 7.708], [-1.547, 16.998, 7.708], [-6.195, 14.315, 7.708], [3.102, 3.58, 7.708], [-4.648, 9.841, 5.5], [-3.099, 12.524, 5.5], [-1.549, 15.208, 5.5], [-3.099, 7.157, 5.5], [-1.549, 9.841, 5.5], [0.0, 12.524, 5.5], [-1.549, 4.473, 5.5], [0.0, 7.157, 5.5], [1.55, 9.841, 5.5], [0.0, 1.789, 5.5], [1.55, 4.473, 5.5], [3.099, 7.157, 5.5], [-6.198, 12.524, 5.5], [-4.648, 15.208, 5.5], [4.649, 4.473, 5.5], [2.312, 14.95, 19.748], [1.021, 10.685, 19.751], [5.681, 11.985, 19.739], [-0.56, 18.001, 19.698], [3.981, 19.148, 19.777], [-3.812, 20.844, 19.704], [0.798, 22.137, 19.804], [1.946, 17.4, 21.51], [0.283, 13.293, 21.503], [5.155, 14.505, 21.457], [-1.075, 20.495, 21.578], [-2.742, 16.346, 21.647], [3.582, 9.973, 21.449], [0.302, 24.663, 21.548], [4.545, 17.059, 23.767], [2.996, 12.842, 23.767], [1.446, 8.624, 23.767], [1.446, 20.126, 23.767], [-0.103, 15.909, 23.767], [-1.653, 23.193, 23.767], [-3.202, 18.976, 23.767], [2.479, 15.27, 25.38], [0.93, 11.052, 25.38], [5.578, 12.203, 25.38], [-0.62, 18.337, 25.38], [4.029, 19.487, 25.38], [-3.719, 21.404, 25.38], [0.93, 22.554, 25.38], [1.963, 17.698, 27.778], [0.413, 13.481, 27.778], [5.062, 14.631, 27.778], [-1.136, 20.765, 27.778], [-2.686, 16.548, 27.778], [3.512, 10.414, 27.778], [0.413, 24.983, 27.778], [4.545, 17.059, 29.391], [2.996, 12.842, 29.391], [1.446, 8.624, 29.391], [1.446, 20.126, 29.391], [-0.103, 15.909, 29.391], [-1.653, 23.193, 29.391], [-3.202, 18.976, 29.391]]}, "structure_relaxed_by_DFT": {"cell_angstrom": [[6.198, 5.368, 0.0], [-7.747, 13.419, 0.0], [0.0, 0.0, 34.891]], "elements": ["Nb", "Nb", "Nb", "Nb", "Nb", "Nb", "Nb", "Nb", "Nb", "Nb", "Nb", "Nb", "Nb", "Nb", "Nb", "C", "C", "C", "C", "C", "C", "C", "C", "C", "C", "C", "C", "C", "C", "C", "Nb", "Nb", "Nb", "Nb", "Nb", "Nb", "Nb", "Nb", "Nb", "Nb", "Nb", "Nb", "Nb", "Nb", "Nb", "Al", "Al", "Al", "Al", "Al", "Al", "Al", "Al", "Al", "Al", "Al", "Al", "Al", "Al", "Al", "Nb", "Nb", "Nb", "Nb", "Nb", "Nb", "Nb", "Nb", "Nb", "Nb", "Nb", "Nb", "Nb", "Nb", "Nb", "C", "C", "C", "C", "C", "C", "C", "C", "C", "C", "C", "C", "C", "C", "C", "Nb", "Nb", "Nb", "Nb", "Nb", "Nb", "Nb", "Nb", "Nb", "Nb", "Nb", "Nb", "Nb", "Nb", "Nb", "Al", "Al", "Al", "Al", "Al", "Al", "Al", "Al", "Al", "Al", "Al", "Al", "Al", "Al", "Al", "Bi", "Bi", "Bi", "Bi", "Bi", "Bi", "Bi", "Bi", "Bi", "Bi", "Bi", "Bi", "Bi", "Bi", "Bi", "Bi", "Bi", "Bi", "Bi", "Bi", "Bi", "Bi", "Bi", "Bi", "Bi", "Bi", "Bi", "Bi", "Bi", "Bi", "Bi", "Bi", "Bi", "Bi", "Bi", "Bi", "Bi", "Bi", "Bi", "Bi", "Bi", "Bi"], "positions_angstrom": [[-0.011, 14.307, 17.18], [-4.663, 11.623, 17.219], [-3.115, 14.315, 17.09], [1.54, 11.654, 17.087], [-3.084, 8.925, 17.085], [-1.558, 11.623, 17.153], [3.09, 8.964, 17.176], [-1.578, 6.245, 17.094], [-0.01, 8.938, 17.203], [4.654, 6.243, 17.124], [-0.009, 3.57, 17.155], [1.553, 6.259, 17.203], [-1.577, 16.977, 17.135], [-6.198, 14.321, 17.156], [3.086, 3.579, 17.073], [-6.193, 10.731, 15.976], [-4.669, 13.405, 15.949], [-3.104, 16.1, 15.89], [-4.663, 8.074, 15.916], [-3.11, 10.743, 15.953], [-1.552, 13.411, 15.942], [-3.122, 5.36, 15.906], [-1.528, 8.039, 15.918], [-0.008, 10.728, 15.949], [-1.562, 2.686, 15.956], [0.01, 5.367, 15.957], [1.541, 8.046, 15.991], [-7.733, 13.404, 15.941], [1.532, 2.693, 15.924], [3.088, 5.382, 15.929], [-4.651, 9.853, 14.691], [-3.111, 12.517, 14.69], [-1.538, 15.198, 14.681], [-3.103, 7.156, 14.653], [-1.543, 9.841, 14.685], [-0.011, 12.528, 14.68], [-1.552, 4.463, 14.685], [0.011, 7.151, 14.695], [1.534, 9.826, 14.694], [-0.005, 1.789, 14.688], [1.544, 4.486, 14.678], [3.091, 7.168, 14.698], [-6.199, 12.512, 14.695], [-4.666, 15.2, 14.666], [4.652, 4.476, 14.662], [0.009, 14.312, 12.436], [-4.652, 11.634, 12.438], [-3.094, 14.308, 12.439], [1.541, 11.614, 12.437], [-3.101, 8.959, 12.436], [-1.556, 11.63, 12.439], [3.095, 8.949, 12.44], [-1.537, 6.258, 12.439], [-0.006, 8.938, 12.439], [4.636, 6.278, 12.437], [0.0, 3.573, 12.438], [1.556, 6.269, 12.438], [-1.543, 16.989, 12.437], [-6.214, 14.3, 12.437], [3.095, 3.578, 12.434], [-4.648, 9.84, 10.206], [-3.099, 12.524, 10.206], [-1.55, 15.208, 10.206], [-3.099, 7.157, 10.206], [-1.55, 9.84, 10.206], [0.0, 12.524, 10.206], [-1.55, 4.473, 10.206], [0.0, 7.157, 10.206], [1.55, 9.84, 10.206], [0.0, 1.789, 10.206], [1.55, 4.473, 10.206], [3.099, 7.157, 10.206], [-6.198, 12.524, 10.206], [-4.648, 15.208, 10.206], [4.648, 4.473, 10.206], [-6.197, 10.736, 8.96], [-4.647, 13.419, 8.96], [-3.098, 16.103, 8.96], [-4.647, 8.052, 8.96], [-3.098, 10.736, 8.96], [-1.548, 13.419, 8.96], [-3.098, 5.368, 8.96], [-1.548, 8.052, 8.96], [0.001, 10.736, 8.96], [-1.548, 2.684, 8.96], [0.001, 5.368, 8.96], [1.551, 8.052, 8.96], [-7.746, 13.419, 8.96], [1.551, 2.684, 8.96], [3.1, 5.368, 8.96], [0.003, 14.315, 7.708], [-4.646, 11.631, 7.708], [-3.096, 14.315, 7.708], [1.552, 11.631, 7.708], [-3.096, 8.947, 7.708], [-1.547, 11.631, 7.708], [3.102, 8.947, 7.708], [-1.547, 6.263, 7.708], [0.003, 8.947, 7.708], [4.651, 6.263, 7.708], [0.003, 3.58, 7.708], [1.552, 6.263, 7.708], [-1.547, 16.998, 7.708], [-6.195, 14.315, 7.708], [3.102, 3.58, 7.708], [-4.648, 9.841, 5.5], [-3.099, 12.524, 5.5], [-1.549, 15.208, 5.5], [-3.099, 7.157, 5.5], [-1.549, 9.841, 5.5], [0.0, 12.524, 5.5], [-1.549, 4.473, 5.5], [0.0, 7.157, 5.5], [1.55, 9.841, 5.5], [0.0, 1.789, 5.5], [1.55, 4.473, 5.5], [3.099, 7.157, 5.5], [-6.198, 12.524, 5.5], [-4.648, 15.208, 5.5], [4.649, 4.473, 5.5], [2.265, 14.983, 19.655], [1.035, 10.645, 19.688], [5.698, 12.017, 19.668], [-0.49, 18.001, 19.628], [3.987, 19.1, 19.701], [-3.792, 20.875, 19.646], [0.935, 22.253, 19.807], [1.951, 17.398, 21.431], [0.275, 13.242, 21.334], [5.08, 14.56, 21.295], [-1.105, 20.558, 21.29], [-2.673, 16.316, 21.44], [3.604, 10.01, 21.284], [0.312, 24.738, 21.457], [4.558, 17.05, 23.606], [3.008, 12.832, 23.606], [1.459, 8.615, 23.606], [1.459, 20.117, 23.606], [-0.091, 15.899, 23.606], [-1.64, 23.184, 23.606], [-3.19, 18.966, 23.606], [2.492, 15.26, 25.219], [0.942, 11.043, 25.219], [5.591, 12.193, 25.219], [-0.607, 18.328, 25.219], [4.041, 19.478, 25.219], [-3.706, 21.395, 25.219], [0.942, 22.545, 25.219], [1.975, 17.688, 27.618], [0.426, 13.471, 27.618], [5.074, 14.621, 27.618], [-1.124, 20.756, 27.618], [-2.673, 16.538, 27.618], [3.525, 10.404, 27.618], [0.426, 24.973, 27.618], [4.558, 17.05, 29.23], [3.008, 12.832, 29.23], [1.459, 8.615, 29.23], [1.459, 20.117, 29.23], [-0.091, 15.899, 29.23], [-1.64, 23.184, 29.23], [-3.19, 18.966, 29.23]]}, "work_of_adhesion_is_capped": "The calculated work to part is larger than the metal's own work of cohesion, so the work of adhesion is the latter. The work to part is the interface's, and a margin of under about 0.1 J/m² doesn't settle which would break first.", "run_times": ["search of a film's placings with PET-MAD (162 atoms): 121 s on 16 vCPUs (AMD EPYC).", "r²SCAN+rVV10 relaxation of a slab, 5 runs (42 to 162 atoms): 51 to 604 s each on 16 vCPUs (AMD EPYC, Intel Xeon)."]}